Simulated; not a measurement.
{"formula": "Y2Zn3Ge", "space_group": "Fmmm", "property": "surface energy and work function", "of": {"face": "(0 1 0)", "terminations": ["YZnGe, with YZn2 at 2.16 Å beneath it as cut", "YZn2, with YZnGe at 2.16 Å beneath it as cut"]}, "method": {"name": "r²SCAN on a slab", "program": "dft", "known_error": "In our r²SCAN tests, work functions were 0.2 eV too low on average and up to 0.7 (37 faces of 16 crystals), and five elements' mean surface energies within 21% of measurement; compounds' are untested."}, "notes": ["The surface stress is rough: in our test on one face of a metal, it went from 0.8 to 1.9 N/m with the mesh and the thickness.", "The cut breaks 21.7 Y–Zn (3.09 to 3.11 Å), 7.2 Y–Ge (3.10 Å), 3.6 Zn–Ge (2.51 Å) and 3.6 Zn–Zn (2.48 Å) bonds per nm², for the two new faces together.", "The slab's two sides differ, so its energy and stress are their means, and any pair of numbers is in the order of the terminations.", "The slab is bare and stoichiometric. A learned potential (PET-OMat) chose its cut and starting positions, from which r²SCAN relaxed it, with its middle held. A reconstruction may have been missed, and no other thickness was tried."], "values": {"mean_surface_energy_J_per_m2": 1.48, "work_function_eV": [4.07, 4.17], "mean_tensile_surface_stress_averaged_over_directions_N_per_m": 1.4, "outer_atoms_move_out_from_slab_middle_A": [{"Ge": 0.04, "Y": -0.03, "Zn": 0.11}, {"Zn": {"least": 0.01, "greatest": 0.23}, "Y": -0.08}]}, "structure": {"cell": {"a": 7.387, "b": 8.637, "c": 14.954}, "sites": [["Y", "8f", 0.25, 0.25, 0.25], ["Y", "8g", 0.249, 0, 0], ["Zn", "8i", 0, 0, 0.1651], ["Zn", "16m", 0, 0.2492, 0.0823], ["Ge", "8i", 0, 0, 0.3333]], "relaxed_in": "r²SCAN", "starting_structure": "a calculated one from the Alexandria database", "slab": {"atoms": 36, "thickness_A": 13.0, "surface_cell": {"a": 7.39, "b": 8.34, "gamma": 116.3}}}, "ground_state": {"method": "r²SCAN", "program": "dft", "energy_above_hull_meV_per_atom": 20, "magnetic_order": "none"}, "run_times": {"this_property": ["The learned potential PET-OMat, first guess at the structure, which DFT may not use (12 atoms): 8 s on 4 vCPUs (AMD EPYC).", "The learned potential PET-OMat, screening and relaxations of candidate slabs, 3 runs (at most 112 atoms): from 1.8 min (1 face) to 6.2 min (13 faces) on 16 vCPUs, summing to 9.9 min.", "r²SCAN relaxation in a fixed cell, 5 runs (cell with vacuum): from 31 s (36 atoms, 25 k-points, 4 steps) to 2.3 min (48 atoms, 28 k-points, 7 steps) on 16 vCPUs (AMD EPYC), summing to 4.5 min.", "r²SCAN single point, 9 runs: from 13 s (12 atoms, 1,024 k-points) to 92 s (48 atoms, 50 k-points, cell with vacuum) on 16 vCPUs (AMD EPYC), summing to 6.5 min.", "Together these used 5.6 vCPU-hours.", "These runs were for 5 cuts of its faces together."]}}